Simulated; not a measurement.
{"material": "amorphous B₀.₇Sr₀.₃O₁.₃₅ on GaN", "family": "amorphous insulators on GaN and silicon carbide", "design": {"channel": "GaN", "host": "B", "guest": "Sr", "share": 0.3, "nitrogen": 0}, "what": "one cell of amorphous B₀.₇Sr₀.₃O₁.₃₅", "formula": "Sr16B36O70", "method": "Quenched from the melt with the learned potential PET-MAD, which also gave the vibrations, and relaxed with its cell in r²SCAN (our DFT code). The gap with vibrations is from one snapshot, so its difference from the gap at rest is noisy. A gap is at Γ. It passes over one filled level for every 20 anions, and up to as many empty ones that are spread over fewer than ten atoms. The optical permittivity is from r²SCAN in VASP.", "check_against_measurements": {"summary": "Barriers for holes were compared with 18 photoemission values from three groups, mostly of simple oxides on GaN. A change of insulator within one group's values was 0.63 eV off, against 1.03 eV for predicting no change, but among the metal oxides alone it was hardly better than predicting no change. Barriers for electrons failed the same check (1.6 eV off, no better than no change), and oxynitrides, the interface's own dipole and the other properties are unchecked.", "properties": {"barrier for holes": {"bar": "missed, with an error in a change of 0.63 eV, where 0.5 was allowed and predicting no change gives 1.03", "least_change_taken_as_resolved": "0.65 eV"}}, "failed": {"barrier for electrons": "an error in a change of 1.63 eV, against a bar of 0.50 and 1.60 for predicting no change"}}, "known_limit": "Against 12 measured cases on GaN and SiC, ten of this method's conduction edges were within about 0.8 eV, as often high as low. MgO's was about 3 eV too low, and that of an oxide of Al and Ti 1.5 eV too high. So a change in the barrier for electrons between insulators was no better than predicting none.", "caveats": ["By our own rule, a cell is partly crystallised if its cations' strongest Bragg peak is over half a perfect crystal's. Glassy ones have 0.15 to 0.4 of it, and some lie between.", "The hybrid's gaps of these glasses can miss those of real films by about 2 eV either way. Silica's is 9.9 eV against a measured 8.9 (Afanas'ev and Stesmans, 2000), and MgO's barriers on GaN are 2.3 eV for holes and 0.1 for electrons, against a measured 1.2 and 2.8 (Supardan and colleagues, 2019)."], "quench_ps": 14.7, "partly_crystallised": false, "density_g_cm3": 2.635, "optical_permittivity_zz": 2.351, "gap_ev": {"r2scan": 4.69, "hse06": 5.748, "dielectric_dependent_pbe0": 8.176, "dielectric_dependent_pbe0_with_vibrations": 8.104}, "cations": {"B": {"anions_around": 2.722, "median_bond_angstrom": 1.359}, "Sr": {"anions_around": 6.875, "median_bond_angstrom": 2.574}}, "largest_force_left_ev_angstrom": 0.167, "structure_from_learned_potential": {"lattice_angstrom": [[12.607, 0.0, 0.0], [0.0, 12.607, 0.0], [0.0, 0.0, 12.607]], "sites_fractional": [["O", 0.3474, 0.5141, 0.8197], ["O", 0.4728, 0.3806, 0.2131], ["O", 0.5541, 0.5896, 0.4994], ["O", 0.4526, 0.6662, 0.7449], ["B", 0.7165, 0.8083, 0.6187], ["O", 0.5386, 0.205, 0.6216], ["B", 0.8857, 0.8735, 0.0591], ["O", 0.1379, 0.7833, 0.1543], ["B", 0.3322, 0.2246, 0.0278], ["O", 0.9733, 0.4526, 0.9413], ["O", 0.7236, 0.8297, 0.7211], ["O", 0.3017, 0.2557, 0.1174], ["B", 0.2491, 0.2929, 0.6201], ["O", 0.4946, 0.954, 0.2752], ["B", 0.9369, 0.317, 0.6864], ["O", 0.3623, 0.2087, 0.9342], ["B", 0.7444, 0.6559, 0.0753], ["B", 0.4934, 0.1367, 0.553], ["B", 0.5761, 0.6877, 0.5423], ["B", 0.1891, 0.6933, 0.8402], ["Sr", 0.5826, 0.935, 0.4503], ["Sr", 0.7891, 0.1349, 0.1598], ["B", 0.8046, 0.2677, 0.3917], ["B", 0.158, 0.0038, 0.7029], ["O", 0.4461, 0.9654, 0.8618], ["B", 0.8407, 0.0852, 0.4074], ["Sr", 0.4387, 0.1903, 0.2442], ["O", 0.2277, 0.5081, 0.0558], ["B", 0.2432, 0.6022, 0.0124], ["O", 0.8091, 0.3278, 0.1582], ["O", 0.8857, 0.9899, 0.3602], ["B", 0.9935, 0.4271, 0.8434], ["O", 0.2576, 0.008, 0.7157], ["O", 0.1759, 0.3534, 0.5628], ["Sr", 0.3772, 0.8441, 0.709], ["O", 0.0437, 0.7689, 0.3297], ["B", 0.0913, 0.7804, 0.2423], ["B", 0.359, 0.2381, 0.4557], ["O", 0.3459, 0.005, 0.1572], ["O", 0.4985, 0.7664, 0.5336], ["O", 0.8812, 0.2263, 0.661], ["O", 0.9448, 0.7777, 0.7564], ["B", 0.7163, 0.4903, 0.7282], ["B", 0.4166, 0.9563, 0.2095], ["O", 0.2551, 0.2873, 0.7245], ["O", 0.7304, 0.6609, 0.1875], ["O", 0.7266, 0.0512, 0.3817], ["O", 0.319, 0.6782, 0.0386], ["O", 0.5407, 0.4702, 0.3628], ["O", 0.62, 0.5035, 0.1953], ["O", 0.8154, 0.0529, 0.8341], ["B", 0.0158, 0.5287, 0.3162], ["Sr", 0.842, 0.727, 0.4037], ["O", 0.8147, 0.5885, 0.0298], ["O", 0.9306, 0.3539, 0.7877], ["O", 0.1081, 0.5195, 0.6158], ["O", 0.1686, 0.6348, 0.9331], ["O", 0.7543, 0.8701, 0.5388], ["O", 0.6077, 0.3151, 0.9713], ["Sr", 0.3949, 0.146, 0.7508], ["Sr", 0.6006, 0.346, 0.5141], ["B", 0.7889, 0.3896, 0.2397], ["Sr", 0.7865, 0.402, 0.9775], ["O", 0.842, 0.9547, 0.0973], ["Sr", 0.2316, 0.3786, 0.8959], ["Sr", 0.259, 0.8788, 0.0187], ["B", 0.8485, 0.1993, 0.5616], ["O", 0.9821, 0.5624, 0.4039], ["O", 0.9701, 0.7312, 0.5648], ["O", 0.681, 0.443, 0.6488], ["O", 0.802, 0.4971, 0.2462], ["O", 0.4146, 0.8002, 0.1402], ["O", 0.8592, 0.1847, 0.3487], ["O", 0.6865, 0.7274, 0.0199], ["Sr", 0.2782, 0.4329, 0.234], ["O", 0.5972, 0.1871, 0.1246], ["B", 0.7079, 0.5633, 0.2429], ["B", 0.3427, 0.6452, 0.3231], ["B", 0.9608, 0.7505, 0.6625], ["B", 0.1336, 0.1278, 0.9557], ["O", 0.3091, 0.7653, 0.5369], ["O", 0.6723, 0.708, 0.5827], ["O", 0.4744, 0.0337, 0.5713], ["B", 0.5988, 0.2532, 0.0479], ["B", 0.4014, 0.5896, 0.7832], ["O", 0.8181, 0.1918, 0.9765], ["B", 0.0931, 0.4102, 0.5973], ["O", 0.7941, 0.2735, 0.5016], ["O", 0.1524, 0.0313, 0.9733], ["B", 0.396, 0.7459, 0.4829], ["O", 0.7355, 0.8698, 0.3124], ["O", 0.3212, 0.2347, 0.5596], ["O", 0.2419, 0.7829, 0.8365], ["B", 0.8177, 0.1227, 0.9042], ["Sr", 0.787, 0.7198, 0.8654], ["O", 0.6779, 0.6016, 0.355], ["B", 0.5925, 0.5576, 0.4025], ["O", 0.4609, 0.1848, 0.45], ["O", 0.8632, 0.1009, 0.5208], ["Sr", 0.1436, 0.6716, 0.4858], ["O", 0.9951, 0.3655, 0.609], ["O", 0.5736, 0.9582, 0.0156], ["Sr", 0.0057, 0.5992, 0.0615], ["O", 0.7544, 0.533, 0.8098], ["B", 0.5434, 0.4488, 0.2492], ["O", 0.2662, 0.587, 0.3663], ["Sr", 0.8698, 0.9673, 0.6775], ["O", 0.1186, 0.2248, 0.9378], ["B", 0.5124, 0.962, 0.9379], ["O", 0.147, 0.6463, 0.7451], ["O", 0.7512, 0.3434, 0.3391], ["B", 0.3703, 0.7041, 0.1342], ["B", 0.7808, 0.9579, 0.3456], ["O", 0.0606, 0.9987, 0.6863], ["O", 0.3193, 0.2819, 0.3702], ["O", 0.085, 0.4684, 0.792], ["Sr", 0.6124, 0.8263, 0.1584], ["O", 0.0583, 0.5002, 0.2303], ["O", 0.4068, 0.717, 0.3776], ["O", 0.9257, 0.7904, 0.0201], ["O", 0.3651, 0.629, 0.2149], ["B", 0.1129, 0.5473, 0.722]]}, "structure_after_r2scan": {"lattice_angstrom": [[12.004, -0.193, 0.091], [-0.193, 11.921, -0.157], [0.091, -0.157, 12.823]], "sites_fractional": [["O", 0.3823, 0.5494, 0.8507], ["O", 0.4882, 0.3528, 0.1995], ["O", 0.5885, 0.5613, 0.4959], ["O", 0.5106, 0.7066, 0.7907], ["B", 0.7372, 0.7987, 0.6156], ["O", 0.5431, 0.1683, 0.5851], ["B", 0.9318, 0.8948, 0.0559], ["O", 0.133, 0.7392, 0.1772], ["B", 0.3378, 0.2284, 0.0133], ["O", 0.9519, 0.4417, 0.9618], ["O", 0.7655, 0.8384, 0.7097], ["O", 0.3005, 0.226, 0.1051], ["B", 0.2459, 0.3134, 0.5993], ["O", 0.5073, 0.9566, 0.251], ["B", 0.8845, 0.3312, 0.7013], ["O", 0.3667, 0.2385, 0.9194], ["B", 0.7305, 0.6919, 0.0515], ["B", 0.486, 0.0941, 0.5231], ["B", 0.6011, 0.661, 0.553], ["B", 0.2037, 0.6946, 0.8479], ["Sr", 0.5853, 0.8885, 0.4089], ["Sr", 0.8827, 0.1725, 0.1667], ["B", 0.7874, 0.3217, 0.3946], ["B", 0.1751, 0.0108, 0.6788], ["O", 0.4879, 0.0125, 0.8223], ["B", 0.8202, 0.1217, 0.4104], ["Sr", 0.4323, 0.1421, 0.2283], ["O", 0.2424, 0.4989, 0.0538], ["B", 0.255, 0.6022, 0.0211], ["O", 0.8413, 0.3712, 0.1696], ["O", 0.8999, 0.0397, 0.3686], ["B", 0.9667, 0.4273, 0.8619], ["O", 0.2752, 0.0318, 0.7038], ["O", 0.1482, 0.3428, 0.5508], ["Sr", 0.4034, 0.864, 0.7014], ["O", 0.0637, 0.7727, 0.3608], ["B", 0.1017, 0.7596, 0.2692], ["B", 0.3446, 0.2183, 0.4343], ["O", 0.3293, 0.9508, 0.167], ["O", 0.5191, 0.738, 0.5486], ["O", 0.7912, 0.2728, 0.6664], ["O", 0.9092, 0.6334, 0.7482], ["B", 0.5861, 0.4301, 0.7772], ["B", 0.4214, 0.9028, 0.1987], ["O", 0.2648, 0.3271, 0.7002], ["O", 0.6948, 0.693, 0.1574], ["O", 0.7204, 0.0523, 0.3793], ["O", 0.3302, 0.6857, 0.0592], ["O", 0.544, 0.4632, 0.3455], ["O", 0.6324, 0.5, 0.1816], ["O", 0.8744, 0.0923, 0.816], ["B", 0.0389, 0.5046, 0.3261], ["Sr", 0.8583, 0.7148, 0.4], ["O", 0.7912, 0.6073, 0.0092], ["O", 0.8854, 0.3702, 0.8012], ["O", 0.0874, 0.5095, 0.6349], ["O", 0.1807, 0.6399, 0.9439], ["O", 0.7522, 0.8488, 0.5233], ["O", 0.6084, 0.2414, 0.9904], ["Sr", 0.4177, 0.1876, 0.7374], ["Sr", 0.5314, 0.3514, 0.5204], ["B", 0.8172, 0.4458, 0.2429], ["Sr", 0.7506, 0.4049, 0.9961], ["O", 0.8749, 0.9748, 0.0917], ["Sr", 0.2406, 0.3974, 0.8795], ["Sr", 0.2097, 0.8697, 0.0292], ["B", 0.7839, 0.2419, 0.5629], ["O", 0.0005, 0.543, 0.4113], ["O", 0.9574, 0.7257, 0.5785], ["O", 0.527, 0.3772, 0.7109], ["O", 0.8196, 0.5631, 0.2296], ["O", 0.4442, 0.7876, 0.1783], ["O", 0.8323, 0.2272, 0.3545], ["O", 0.7025, 0.7811, 0.9953], ["Sr", 0.2793, 0.4087, 0.2252], ["O", 0.6735, 0.1342, 0.1438], ["B", 0.6999, 0.5978, 0.2205], ["B", 0.348, 0.6258, 0.338], ["B", 0.9304, 0.6819, 0.6645], ["B", 0.1162, 0.1374, 0.9399], ["O", 0.3235, 0.7423, 0.5567], ["O", 0.6933, 0.682, 0.6093], ["O", 0.4723, 0.9835, 0.5365], ["B", 0.6395, 0.1833, 0.0636], ["B", 0.4454, 0.6291, 0.823], ["O", 0.8498, 0.2041, 0.9831], ["B", 0.0681, 0.3963, 0.607], ["O", 0.7418, 0.32, 0.496], ["O", 0.1221, 0.0411, 0.9772], ["B", 0.412, 0.7223, 0.4998], ["O", 0.7824, 0.8755, 0.3028], ["O", 0.3291, 0.264, 0.5368], ["O", 0.2611, 0.7901, 0.8419], ["B", 0.8629, 0.1483, 0.899], ["Sr", 0.7239, 0.6872, 0.831], ["O", 0.6625, 0.63, 0.3331], ["B", 0.5996, 0.5551, 0.3871], ["O", 0.4342, 0.1443, 0.4314], ["O", 0.8238, 0.1445, 0.5238], ["Sr", 0.1461, 0.662, 0.5094], ["O", 0.9707, 0.3414, 0.6303], ["O", 0.5293, 0.9984, 0.013], ["Sr", 0.9861, 0.5953, 0.0771], ["O", 0.6469, 0.4842, 0.8406], ["B", 0.5538, 0.4349, 0.2348], ["O", 0.2696, 0.5631, 0.3827], ["Sr", 0.8791, 0.994, 0.6489], ["O", 0.1116, 0.235, 0.9064], ["B", 0.5108, 0.006, 0.9178], ["O", 0.1558, 0.6412, 0.7575], ["O", 0.7832, 0.4198, 0.3464], ["B", 0.3803, 0.6957, 0.1552], ["B", 0.803, 0.9757, 0.3452], ["O", 0.0778, 0.9866, 0.6515], ["O", 0.3001, 0.2513, 0.348], ["O", 0.065, 0.4693, 0.813], ["Sr", 0.6672, 0.9108, 0.1328], ["O", 0.0722, 0.4709, 0.2376], ["O", 0.4217, 0.6992, 0.3931], ["O", 0.9902, 0.8138, 0.0268], ["O", 0.3634, 0.614, 0.2287], ["B", 0.0952, 0.5444, 0.739]]}, "run_times": ["r²SCAN and HSE06 on the channel's crystal in our DFT code (4 atoms): 11 s on 16 vCPUs (Intel Xeon).", "melt, quench and vibrations of the glass with PET-MAD, 6 runs (122 atoms): 3,415 to 3,608 s each on 4 vCPUs (AMD EPYC).", "r²SCAN relaxation of the glass in our DFT code, 6 runs (122 atoms): 306 to 1,105 s each on 16 vCPUs (AMD EPYC, Intel Xeon).", "levels of the glass in our DFT code, once with HSE06 and twice with dielectric-dependent PBE0, 6 runs (122 atoms): 267 to 363 s each on 16 vCPUs (AMD EPYC).", "melt and quench of the insulator on the channel with PET-MAD, 10 runs (304 atoms): 1,252 to 2,907 s each on 16 vCPUs (AMD EPYC).", "r²SCAN relaxation of the stack in our DFT code, 10 runs (394 atoms): 636 to 1,874 s each on 16 vCPUs (Intel Xeon)."]}